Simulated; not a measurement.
{"formula": "ZnF2", "space_group": "P4_2/nmc", "property": "band gap", "method": {"name": "HSE06, without phonons or spin–orbit coupling, but for the values that name the coupling", "program": "dft"}, "notes": ["HSE06's band edges were sought on its k-mesh, at points where the ground state's bands lie at or near their edges, and where its own levels pointed to a narrower gap. So a place that symmetry doesn't fix is usually taken from those bands, and is only rough.", "Coordinates of k are in the reciprocal axes of the conventional cell."], "caution": "The crystal's structure or ground state is in some doubt; see the notes after the results.", "structure": {"origin_choice": 2, "cell": {"a": 3.503, "c": 5.432}, "sites": [["Zn", "2a", 0.75, 0.25, 0.75], ["F", "4d", 0.25, 0.25, 0.0891]], "relaxed_in": "r²SCAN", "starting_structure": "a calculated one from the Open Quantum Materials Database"}, "values": {"band_gap_eV": 6.32, "gap_type": "indirect", "valence_top_at": "near k = (0.21, 0.21, 0)", "conduction_bottom_at": "Γ", "least_direct_gap_eV": 6.56, "least_direct_gap_at": "Γ", "band_gap_with_spin_orbit_eV": 6.31}, "measured": ["Measured on ZnF2 (P42/mnm): band gap 7.0 eV."], "ground_state": {"method": "r²SCAN", "program": "dft", "energy_above_hull_meV_per_atom": 64, "band_gap_eV": 4.5, "magnetic_order": "none"}, "notes_on_the_results": {"notes": ["The gap with spin–orbit coupling is HSE06's, less the 0.01 eV that the coupling takes from the gap in r²SCAN on this structure.", "The remaining notes are on the crystal's structure and ground state.", "The crystal lies 64 meV per atom above another structure of this formula, a measured one (COD 2103615) in space group P4_2/mnm."], "on_the_method": {"known_error": "In our tests on 19 halides to which it gave over 6 eV, HSE06 was 2 eV narrower than the measured gap on average."}}, "run_times": {"this_property": ["HSE06 single point with band energies (6 atoms, 72 k-points, bands at 3 k-points): 15 s on 16 vCPUs (Intel Xeon).", "r²SCAN+SOC single point with band energies (6 atoms, 150 k-points, with a search for the band edges over many further k-points): 4 s on 16 vCPUs (Intel Xeon).", "Together these used 5.1 vCPU-minutes.", "Of these, the runs added for a study of the band edges with spin–orbit coupling (methods run: r²SCAN+SOC) used 64 vCPU-seconds.", "A calculation may also rest on runs that weren't added for it."]}}